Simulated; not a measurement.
{"formula": "CsNpCl6", "space_group": "R-3m", "property": "relaxed structure and formation energy", "method": {"name": "r²SCAN+rVV10", "program": "dft", "known_error": "On compounds of Pa to Cm in our tests, with or without rVV10, it missed over 50 measured formation enthalpies by 0.07 to 0.08 eV per atom and 147 volumes by 2.2% on average."}, "notes": ["A learned potential took the relaxation's first steps, and DFT finished it. No distortion of lower symmetry was looked for, except any that an order of spins or orbitals brings, so the crystal may be unstable against one.", "The values with spin–orbit coupling rest on a further run, with no atom moved and the spins started along c. All the others leave it out. With Pa to Cm we haven't tested the coupling's effect on the formation energy against measurement, and it can differ much between functionals and between programs.", "The hull is built from a list of measured and predicted phases of these elements, in the same method. Most of those were relaxed by a learned potential and then loosely by DFT, which in a few left the potential's cell as it was.", "In our tests the cohesive energies of Th to Cm missed by up to 1 eV per atom.", "The formation energy is relative to bcc Cs, α-Np and Cl₂ molecules.", "A partly filled 5f shell has several states in r²SCAN, and a calculation can end in one that is up to 0.1 eV per atom above the lowest, with another gap and another ranking of the magnetic orders.", "The moments on neptunium are the spins alone, without the orbital moment, which opposes the spin and is usually as large or larger. The real moments on neptunium, and their order, may be quite different, or they may vanish.", "Neptunium has no stable isotope, so this crystal is radioactive.", "Its gap is called direct or indirect in the zone of the magnetic cell, which is twice as large as the crystal's primitive cell and folds its bands. r²SCAN puts the filled 5f levels of neptunium too high and the empty ones too low, so the real gap may be much wider than r²SCAN's, as it was by 1.5 to 2 eV in our tests of three dioxides.", "With spin–orbit coupling a gap in r²SCAN+rVV10 is usually too narrow, so it needn't be nearer the real one than the gap without.", "r²SCAN+rVV10 can choose the wrong magnetic order, or give one to a crystal that really has none."], "values": {"formation_energy_eV_per_atom": -2.029, "energy_above_hull_meV_per_atom": 36, "cohesive_energy_eV_per_atom": 3.72, "band_gap_eV": 1.07, "gap_is_direct": false, "least_direct_gap_eV": 1.14, "density_g_per_cm3": 3.6, "volume_Å3_per_atom": 33.58, "magnetic_order": "antiferromagnetic", "kind_of_order_is_decided_in_this_method": true, "net_moment_μB_per_formula_unit": 0.0, "formation_energy_with_spin_orbit_eV_per_atom": -2.04, "band_gap_with_spin_orbit_eV": 0.88, "dimensions_of_bonding": 3, "is_polar": false, "nearest_neighbours_Å": {"Np–Cl": 2.51, "Cs–Cl": 3.88}, "neighbours": {"Cs": "12 Cl at 3.88 Å", "Np": "6 Cl at 2.51 Å [NpCl₆ octahedron]", "Cl": "1 Np at 2.51 Å and 2 Cs at 3.88 Å"}, "lowest_mixture_of_other_formulas": [{"formula": "Cs2NpCl6", "space_group": "P-3m1", "share_of_atoms": 0.562, "formation_energy_eV_per_atom": -2.399, "structure_is_by_analogy": true}, {"formula": "NpCl6", "space_group": "P-3m1", "share_of_atoms": 0.438, "formation_energy_eV_per_atom": -1.637, "structure_is_by_analogy": true}], "energy_above_that_mixture_meV_per_atom": 36}, "structure": {"cell": {"a": 6.959, "c": 19.218}, "sites": [["Cs", "3a", 0, 0, 0], ["Np", "3b", 0, 0, 0.5], ["Cl", "18h", 0.1685, 0.8315, 0.4231]], "relaxed_in": "r²SCAN+rVV10", "before_relaxation": {"source": "a calculated one from the Alexandria database", "space_group": "R-3m", "cell": {"a": 7.263, "c": 19.95}, "sites": [["Cs", "3a", 0, 0, 0], ["Np", "3b", 0, 0, 0.5], ["Cl", "18h", 0.1632, 0.8368, 0.4264]]}}, "notes_on_the_results": {"notes": ["Another structure of this formula, one from Alexandria in space group R-3m too but with its atoms arranged differently, lies 28 meV per atom below the crystal. That structure has a formation energy of −2.057 eV per atom and 31.6 Å³ per atom, and is listed with 8 atoms in its primitive cell. On its own mesh of k-points, that structure's gap is 1.0 eV in r²SCAN+rVV10 (a full calculation may find another magnetic order, and a gap that differs by about 1 eV)."]}, "run_times": {"relaxation_and_ground_state": ["The learned potential PET-OMat, first guess at the structure, which DFT may not use (8 atoms): 11 s on 4 vCPUs (AMD EPYC).", "r²SCAN+rVV10 single point, 7 runs (8 atoms): from 26 s (108 k-points, light settings) to 1.9 min (162 k-points, spin-polarised) on 4 vCPUs (Intel Xeon), summing to 7.3 min.", "r²SCAN+rVV10 single point, 4 runs (16 atoms, spin-polarised): from 19 s (49 k-points, light settings) to 53 s (100 k-points) on 16 vCPUs (Intel Xeon), summing to 2.3 min.", "r²SCAN+rVV10 relaxation, 2 runs (8 atoms, spin-polarised): 36 s (108 k-points, 2 steps) and 66 s (50 k-points, 9 steps) on 16 vCPUs (Intel Xeon).", "r²SCAN+rVV10 single point with band energies, 3 runs (16 atoms, spin-polarised): from 46 s (12 k-points, bands at 14 k-points) to 2.1 min (100 k-points, bands at 56 k-points) on 16 vCPUs (Intel Xeon), summing to 4.3 min.", "r²SCAN+rVV10+SOC single point with band energies, 2 runs (16 atoms, 12 k-points): 5.0 min (bands at 14 k-points) and 23 min (with a search for the band edges over many further k-points) on 16 vCPUs (Intel Xeon).", "Together these used 10 vCPU-hours."]}}